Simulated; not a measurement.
{"formula": "SrCa2LaCo", "space_group": "P4/mmm", "property": "plasma frequency and Fermi velocity", "method": {"name": "r²SCAN", "program": "The DFT code and BoltzTraP2 26.3.1", "known_error": "In our tests on 28 metals, its plasma frequencies missed the measured ones by 13% in the median and were mostly too high, most of all in the magnets Fe and FeSn, at 1.7 and 2.6 times the measured."}, "notes": ["BoltzTraP2 interpolated the bands from 273 irreducible k-points. The sums over the Fermi surface are at 300 K, without spin–orbit coupling. The plasma frequency is Drude's, unscreened. All electrons are taken to have one mean free path λ, which isn't calculated. Correlations that make electrons heavier are left out.", "These are the figures of the magnetic order that is given, and can change much with that order.", "The remaining notes are on the crystal's structure and ground state.", "r²SCAN puts the magnetic metals Cr, Fe and Co too low in energy beside many of their compounds, so one that has been made can seem unstable, most of all where that element is among its competing phases.", "r²SCAN can give a metal moments that are too large, or that the real one lacks, and can choose the wrong order."], "caution": "The crystal's structure or ground state is in some doubt; see the notes after the results.", "values": {"plasma_frequency_eV": 2.35, "rms_fermi_velocity_1e5_m_per_s": 3.81, "resistivity_times_mean_free_path_1e-16_ohm_m2": 35.7, "lowest_plasma_frequency_eV": 1.98, "highest_plasma_frequency_eV": 2.96, "resistivity_times_mean_free_path_along_best_axis_1e-16_ohm_m2": 22.6, "resistivity_times_mean_free_path_along_worst_axis_1e-16_ohm_m2": 50.4, "spin_polarisation_of_current_percent": -9}, "structure": {"cell": {"a": 5.93, "c": 5.212}, "sites": [["Sr", "1a", 0, 0, 0], ["Ca", "2e", 0, 0.5, 0.5], ["La", "1c", 0.5, 0.5, 0], ["Co", "1d", 0.5, 0.5, 0.5]], "relaxed_in": "r²SCAN", "starting_structure": "a calculated one from the Alexandria database"}, "ground_state": {"method": "r²SCAN", "program": "dft", "energy_above_hull_meV_per_atom": 119, "magnetic_order": "ferromagnetic", "kind_of_order_is_decided_in_this_method": false}, "notes_on_the_results": {"notes": ["The plasma frequency is 1.98 eV in the ab plane and 2.96 along c, with a root mean square of 2.35.", "The resistivity times λ is 50.4 × 10⁻¹⁶ Ω m² in the ab plane and 22.6 along c, with a harmonic mean of 35.7.", "The mean plasma frequency is 1.58 eV for the majority spin and 1.74 eV for the minority spin, which add in squares. In these sums the two spins have 0.25 and 0.29 states per eV and atom, with root-mean-square velocities of 3.78 and 3.84 × 10⁵ m/s. With one relaxation time, the current's spin polarisation is 9%, in favour of the minority spin.", "The remaining notes are on the crystal's structure and ground state.", "The magnetic order is undecided, since the lowest states are too close to rank with confidence."]}, "run_times": {"this_property": ["r²SCAN single point with band energies (5 atoms, 588 k-points, bands at 54 k-points, spin-polarised): 35 s on 4 vCPUs (AMD EPYC).", "r²SCAN single point with band energies, 4 runs (5 atoms, 588 k-points, spin-polarised): from 16 s (bands at 273 k-points) to 25 s (bands at 120 k-points) on 16 vCPUs, summing to 85 s.", "BoltzTraP2, band interpolation and Boltzmann transport, 3 runs (5 atoms, 10 bands): from 3 s (273 irreducible k-points) to 4 s (120 irreducible k-points) on 4 vCPUs (AMD EPYC), summing to 11 s.", "Together these used 26 vCPU-minutes."]}}